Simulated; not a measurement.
{"formula": "C6H6Cl2CuN4", "space_group": "P-1", "property": "band gap", "method": {"name": "HSE06, without phonons or spin–orbit coupling", "program": "dft", "known_error": "In our tests on 44 magnetic insulators of 3d metals, HSE06 missed the measured gap, mostly an edge of absorption, by 0.7 eV on average, and was usually too wide."}, "notes": ["The least direct gap is taken within one spin.", "Excitations within a partly filled d shell can absorb light far below this gap.", "Coordinates of k are in the reciprocal axes of the conventional cell.", "The remaining notes are on the crystal's structure and ground state.", "Another structure of this formula may hold other molecules, as an isomer does, and then isn't a form of the same compound.", "r²SCAN+rVV10 can choose the wrong magnetic order, or give one to a crystal that really has none."], "caution": "The crystal's structure or ground state is in some doubt; see the notes after the results.", "values": {"band_gap_eV": 3.16, "gap_type": "between opposite spins", "valence_top_at": "zone-boundary point k = (0.5, 0.5, 0.5)", "conduction_bottom_at": "zone-boundary point k = (0.5, 0, 0)", "least_direct_gap_eV": 3.34, "least_direct_gap_at": "Γ", "sizes_of_the_largest_moments_within_atomic_spheres_μB": {"Cu": 0.68}}, "structure": {"cell": {"a": 6.693, "b": 7.91, "c": 9.668, "alpha": 67.99, "beta": 71.57, "gamma": 90.39}, "sites": [["Cu", "2i", 0.2052, 0.4217, 0.0588], ["C", "2i", 0.2131, 0.1786, 0.3778], ["C", "2i", 0.2158, 0.1369, 0.5292], ["C", "2i", 0.2377, 0.2803, 0.576], ["C", "2i", 0.2614, 0.4598, 0.4676], ["C", "2i", 0.263, 0.4914, 0.3159], ["C", "2i", 0.2973, 0.6835, 0.195], ["N", "2i", 0.2356, 0.3528, 0.2728], ["N", "2i", 0.307, 0.6716, 0.045], ["N", "2i", 0.3491, 0.8189, 0.928], ["N", "2i", 0.3889, 0.9431, 0.8129], ["H", "2i", 0.1682, 0.7591, 0.231], ["H", "2i", 0.1922, 0.0734, 0.3354], ["H", "2i", 0.1984, -0.0054, 0.61], ["H", "2i", 0.236, 0.253, 0.6951], ["H", "2i", 0.281, 0.5751, 0.4992], ["H", "2i", 0.4478, 0.757, 0.1787], ["Cl", "2i", 0.1652, 0.1363, 0.0686], ["Cl", "2i", 0.2067, 0.5498, 0.8068]], "relaxed_in": "r²SCAN+rVV10", "starting_structure": "a measured one from the Crystallography Open Database"}, "ground_state": {"method": "r²SCAN+rVV10", "program": "dft", "energy_above_hull_meV_per_atom": 330, "band_gap_eV": 1.35, "magnetic_order": "ferromagnetic", "kind_of_order_is_decided_in_this_method": false}, "notes_on_the_results": {"notes": ["The valence top is in the majority spin, and the conduction bottom in the other.", "The remaining notes are on the crystal's structure and ground state.", "Another structure of this formula, in space group P2_1, lies 150 meV per atom below the crystal.", "The magnetic order is undecided, since the lowest states are too close to rank with confidence.", "The gap depends on the order: in r²SCAN+rVV10 and on the same k-points, another state, with opposed spins and no net moment, has a gap that is 0.08 eV wider."]}, "run_times": {"this_property": ["HSE06 single point with band energies (38 atoms, 18 k-points, bands at 9 k-points, spin-polarised): 55 s on 16 vCPUs (AMD EPYC)."]}}